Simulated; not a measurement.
{"formula": "BaTiO3", "space_group": "P2_1/m", "property": "dielectric response", "method": {"name": "r²SCAN perturbation theory, at 0 K", "program": "dft", "known_error": "In our tests against measurements, in r²SCAN, electronic permittivities under 5, in transition metals' compounds, were typically 10% off (4 crystals), and static ones under 20 were 4% off (85, mostly measured at room temperature)."}, "notes": ["The indices and the reflectance, at normal incidence, hold well below the gap and above the vibrations, and the polarisability is by Clausius and Mossotti's relation. A single permittivity is a mean over directions, and the single index and the reflectance follow from the mean electronic permittivity. The principal indices are listed lowest first, and the birefringence is their spread.", "Tensors have x along a and y in the plane of a and b, and a Born tensor is that of the atom at its site's listed position, with a row for each direction of the field. An element's sites are numbered in the structure's order.", "The listed frequencies are harmonic, at Γ and transverse, with each degenerate set given once. Stability away from Γ wasn't calculated.", "The remaining notes are on the crystal's structure and ground state.", "The crystal lies 74 meV per atom above another structure of this formula, a measured one (COD 9016624) in space group R3m.", "In a wide-gap oxide of Ti, V, Nb, Ta, Mo or W, the gap in r²SCAN is typically 0 to 15% below the measured edge of absorption, by our tests."], "values": {"static_permittivity": 13.4, "electronic_permittivity": 3.22, "ionic_permittivity": 10.1, "refractive_index": 1.8, "principal_refractive_indices": [1.711, 1.805, 1.866], "birefringence": 0.156, "reflectance_below_the_gap": 0.081, "electronic_polarisability_Å3_per_formula_unit": 9.77, "static_permittivity_tensor": [[7.71, 0, 0.27], [0, 25.4, 0], [0.27, 0, 6.98]], "electronic_permittivity_tensor": [[3.09, 0, 0.17], [0, 3.48, 0], [0.17, 0, 3.1]], "born_charges_e": [{"site": "Ba", "mean": 2.68, "tensor": [[2.75, 0, -0.07], [0, 2.35, 0], [-0.19, 0, 2.95]]}, {"site": "Ti", "mean": 3.66, "tensor": [[3.1, 0, 0.47], [0, 5.07, 0], [0.65, 0, 2.82]]}, {"site": "O1", "mean": -1.99, "tensor": [[-1.34, 0, -0.88], [0, -1.26, 0], [-0.8, 0, -3.38]]}, {"site": "O2", "mean": -2.18, "tensor": [[-2.25, -0.31, 0.24], [-0.42, -3.08, -0.6], [0.17, -0.35, -1.19]]}], "infrared_active_frequencies_cm-1": [46, 148, 161, 164, 258, 314, 397, 431, 442, 588, 702, 758], "permittivity_that_each_adds": [5.3, 0.06, 0.99, 1.05, 0.05, 0.0, 1.59, 0.36, 0.01, 0.37, 0.13, 0.24], "other_optical_frequencies_cm-1": [80, 92, 110, 150, 159, 198, 227, 284, 344, 418, 461, 558, 606, 646, 811], "highest_polar_longitudinal_frequency_cm-1": 866}, "measured": ["Measured on BaTiO3 (P4mm): electronic permittivity 5.4.", "Measured on BaTiO3 (P4mm): electronic permittivity 5.76 (approximate, square of visible refractive index 2.4).", "Measured on BaTiO3 (P4mm): electronic permittivity 5.76 (square of refractive index).", "Measured on BaTiO3 (tetragonal perovskite, P4mm): highest zone-centre phonon 520 cm⁻¹ (powder, 300 K, Raman spectroscopy).", "Measured on BaTiO3 (P4mm): highest zone-centre phonon 519 cm⁻¹ (polycrystal, Raman).", "Measured on BaTiO3 (P4mm): highest zone-centre phonon 515 cm⁻¹ (single crystal, Raman).", "Measured on BaTiO3 (P4mm): refractive index 2.4 (average).", "Measured on BaTiO3 (P4mm): refractive index 2.365 (at 546 nm).", "Measured on BaTiO3 (tetragonal, P4mm): size of the birefringence 0.055 (single crystal, at 589 nm, 298 K, optically negative, nc < na).", "Measured on BaTiO3 (P4mm): size of the birefringence 0.064 (single crystal, at 600 nm).", "Measured on BaTiO3 (P4mm): size of the birefringence 0.07 (single crystal).", "Measured on BaTiO3 (P4mm): static permittivity 1200 (at 1 MHz).", "Measured on BaTiO3 (P4mm): static permittivity 1200 (298 K)."], "structure": {"cell": {"a": 5.666, "b": 5.338, "c": 6.727, "beta": 109.06}, "sites": [["Ba", "2e", 0.0494, 0.25, 0.252], ["Ti", "2e", 0.4199, 0.25, 0.9082], ["O", "2e", 0.183, 0.25, 0.6616], ["O", "4f", 0.3151, 0.5022, 0.0636]], "relaxed_in": "r²SCAN", "starting_structure": "a calculated one from the Alexandria database"}, "ground_state": {"method": "r²SCAN", "program": "dft", "energy_above_hull_meV_per_atom": 74, "magnetic_order": "none"}, "notes_on_the_results": {"notes": ["Of the 10.1 that the ions add to the mean permittivity, 5.30 comes from the vibration at 46 cm⁻¹ (kinetic energy 65% O, 24% Ba and 12% Ti), 1.59 from that at 397 cm⁻¹ (70% O and 29% Ti) and 1.05 from that at 164 cm⁻¹ (41% Ba, 33% O and 27% Ti). The polar vibrations' mean frequency, weighted by what each adds and taken over inverse squares, is 63 cm⁻¹.", "The lowest optical vibration's kinetic energy is 65% O, 24% Ba and 12% Ti, and the highest one's 77% O and 23% Ti.", "The structure's symmetry forbids piezoelectricity."]}, "run_times": {"this_property": ["r²SCAN DFPT Γ-point phonons, permittivity and Born charges with their ground state (10 atoms, 60 k-points, further k-points of its own for the field's response): 14 s on 16 vCPUs (AMD EPYC)."]}}